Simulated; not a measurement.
{"formula": "Mg5MnI12", "space_group": "C2/m", "property": "orbital make-up of the electronic states", "method": {"name": "r²SCAN+U+rVV10 (U = 1.7 eV on Mn), with Löwdin's projections of the states", "program": "our DFT code", "known_error": "In our tests on eleven compounds of Cr to Ni, VASP's U, which acts on other orbitals than our DFT code's, gave the d states 1 to 9 points more of the valence edge, in one made the lowest empty state another band's, and moved the d states' centre up by up to 0.4 eV and the anion's p down by up to 0.6 in the five where those were compared, while another choice of orbitals often changes a share by 10 to 60% of itself."}, "notes": ["Our DFT code projects the states on free atoms' orbitals, made orthogonal by Löwdin's method, and our own script averages over energy, so counts and shares are approximate.", "A shell's centre is the mean energy of the middle 80% of its filled states, over all its element's atoms, and its marks are the means around their 10% and 90% points. Its count includes its share of the bonds, so a formally empty shell has one too.", "Energies are from the valence-band top, and states are counted down to −12 eV, or −17 for I 5p. A shell may have gaps between its marks, so its centre is a mean and needn't be a level. Weight in a distant band can pull a mark far out, and the centre too.", "The U lowers the filled states of the shell that it acts on and raises the empty ones, so these figures depend on its size.", "The shares of the highest filled and the lowest empty state are means over any states that are degenerate with them. Those within 0.3 eV can differ, since a flatter band nearby can outweigh that state.", "The rest of the states lies in shells that aren't named, such as most elements' outer s, or in no orbital, as between the atoms. At the lowest empty state it is so large that the named shells are a poor description. Most metals' empty p shells aren't projected on, so their neighbours' counts and shares take in part of that weight.", "These states are calculated without spin–orbit coupling, which would split I 5p.", "The remaining notes are on the crystal's structure and ground state.", "In our tests on five chlorides and bromides, the gap in r²SCAN with a U was up to 1.5 eV too narrow.", "With spin–orbit coupling a gap in r²SCAN+U+rVV10 is usually too narrow, so it needn't be nearer the real one than the gap without.", "r²SCAN+U+rVV10 can choose the wrong magnetic order, or give one to a crystal that really has none."], "caution": "The crystal's structure or ground state is in some doubt; see the notes after the results.", "structure": {"cell": {"a": 7.191, "b": 12.459, "c": 13.974, "beta": 99.87}, "sites": [["Mg", "2a", 0, 0, 0], ["Mg", "4g", 0, 0.3333, 0], ["Mg", "4h", 0, 0.1667, 0.5], ["Mn", "2d", 0, 0.5, 0.5], ["I", "4i", 0.2072, 0, 0.6211], ["I", "4i", 0.3737, 0, 0.1213], ["I", "8j", 0.2069, 0.3334, 0.6211], ["I", "8j", 0.1263, 0.1667, 0.8788]], "relaxed_in": "r²SCAN+U+rVV10 (U = 1.7 eV on Mn)", "starting_structure": "a calculated one from the Alexandria database"}, "values": {"filled_shells": {"Mn 3d": {"electrons_per_atom": 5.3, "centre_eV": -3.65, "lower_mark_eV": -4.0, "upper_mark_eV": -1.7}, "I 5p": {"electrons_per_atom": 5.6, "centre_eV": -1.7, "lower_mark_eV": -3.3, "upper_mark_eV": -0.5}}, "shares_within_0.3_eV_of_the_valence_band_top_percent": {"I 5p": 91, "Mn 3d": 8, "the rest": 1}, "shares_within_0.3_eV_of_the_conduction_band_bottom_percent": {"Mn 3d": 77, "I 5p": 3, "the rest": 20}, "shares_of_the_highest_filled_state_percent": {"I 5p": 89, "Mn 3d": 10, "the rest": 1}, "shares_of_the_lowest_empty_state_percent": {"Mn 3d": 47, "I 5p": 8, "the rest": 45}}, "ground_state": {"method": "r²SCAN+U+rVV10", "program": "our DFT code", "energy_above_hull_meV_per_atom": 0, "magnetic_order": "antiferromagnetic", "kind_of_order_is_decided_in_this_method": false}, "notes_on_the_results": {"notes": ["The remaining notes are on the crystal's structure and ground state.", "The magnetic order is undecided, since the lowest states are too close to rank with confidence. The spins lie 7.2 Å or more apart and hardly couple, so they would be paramagnetic at all but the lowest temperatures.", "The ground state's band edges weren't searched for again with spin–orbit coupling, so its gap with that may be too wide."]}, "run_times": {"this_property": ["Our DFT code, r²SCAN+U+rVV10 single point with density of states (36 atoms, 36 k-points, 160-point k-mesh for the density of states, spin-polarised): 7.4 min on 16 vCPUs (Intel Xeon)."]}}